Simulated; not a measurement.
{"material": "Au(111) on Si-ended V₃Si(111) (A15 structure)", "family": "metal films on silicides and a germanide", "design": {"metal": "Au(111)", "substrate": "V3Si(111):Si"}, "interface": "Au(111) on Si-ended V₃Si(111) (A15 structure)", "metal_structure": "fcc", "model": "A clean film on a clean face, at 0 K. It is strained to a common cell with at least six of its atoms to a layer, and never to a smaller one or a multiple of that, even where the two lattices match, so it usually meets the face at many different sites. The work of adhesion is the work to part them, or twice the metal's surface energy if that is less. The contact angle follows from it by the Young–Dupré equation.", "method": "r²SCAN+rVV10 with PAW at 450 eV, in the DFT code. The learned potential PET-MAD searched for the face's reconstruction and the film's placing, and DFT relaxed the lowest that it found, with the ceramic's lower half held and the film's outer layers rigid. There is no dipole correction. Each material's crystal and surface energy, and an insulator's band edges, were calculated once beforehand, and aren't among this design's timed runs.", "check_against_measurements": {"summary": "No measurement of wetting was found for these crystals, so the values are unchecked. On insulating oxides and halides, the same method's changes were 0.73 J/m² off, against 0.84 for predicting none.", "properties": {}}, "warnings": ["This face's ending names its highest atoms, or an ionic crystal's highest cation, which needn't make up its whole outer plane."], "work_of_adhesion_J_per_m2": 2.45, "work_to_part_J_per_m2": 3.01, "work_to_part_before_sides_relax_J_per_m2": 3.45, "work_to_part_by_PET_MAD_J_per_m2": 2.29, "given_back_as_sides_relax_J_per_m2": {"film": 0.34, "ceramic": 0.1}, "contact_angle_degrees": 0, "metal_surface_energy_J_per_m2": 1.22, "ceramic_surface_energy_mean_of_both_faces_J_per_m2": 2.97, "first_layer_above_highest_ceramic_atom_angstrom": 1.71, "first_layer_to_nearest_ceramic_atom": {"Au–V": {"least_angstrom": 2.59, "mean_angstrom": 2.76, "film_atoms": 16, "film_atoms_near_the_least": 13, "near_means_within_angstrom": 0.35}, "Au–Si": {"least_angstrom": 2.41, "mean_angstrom": 2.9, "film_atoms": 16, "film_atoms_near_the_least": 10, "near_means_within_angstrom": 0.35}}, "in_the_top_angstrom_of_a_cell_of_the_bare_face": "1 Si and 3 V", "area_angstrom2": 113.2, "film_principal_strains": [-0.014, -0.014], "angle_as_laid_between_film_shortest_in_plane_bond_and_face_shortest_repeat_degrees": 30.0, "k_mesh": [3, 3, 1], "crystals": ["V₃Si is indexed in Pm-3n, with a = 4.668 Å, as DFT relaxed it. It started from the Crystallography Open Database's entry 2300555, which PET-MAD relaxed first."], "structure_relaxed_by_PET_MAD": {"cell_angstrom": [[0.0, 11.435, 0.0], [-9.903, -5.718, 0.0], [0.0, 0.0, 30.075]], "elements": ["V", "V", "V", "V", "V", "V", "V", "V", "V", "Si", "Si", "Si", "V", "V", "V", "V", "V", "V", "V", "V", "V", "Si", "Si", "Si", "V", "V", "V", "V", "V", "V", "V", "V", "V", "Si", "Si", "Si", "V", "V", "V", "V", "V", "V", "V", "V", "V", "Si", "Si", "Si", "V", "V", "V", "V", "V", "V", "V", "V", "V", "Si", "Si", "Si", "V", "V", "V", "V", "V", "V", "V", "V", "V", "Si", "Si", "Si", "V", "V", "V", "V", "V", "V", "V", "V", "V", "Si", "Si", "Si", "V", "V", "V", "V", "V", "V", "V", "V", "V", "Si", "Si", "Si", "Au", "Au", "Au", "Au", "Au", "Au", "Au", "Au", "Au", "Au", "Au", "Au", "Au", "Au", "Au", "Au", "Au", "Au", "Au", "Au", "Au", "Au", "Au", "Au", "Au", "Au", "Au", "Au", "Au", "Au", "Au", "Au", "Au", "Au", "Au", "Au", "Au", "Au", "Au", "Au", "Au", "Au", "Au", "Au", "Au", "Au", "Au", "Au", "Au", "Au", "Au", "Au", "Au", "Au", "Au", "Au", "Au", "Au", "Au", "Au", "Au", "Au", "Au", "Au"], "positions_angstrom": [[-2.715, 3.292, 5.5], [-9.317, 3.292, 5.5], [-6.016, -2.425, 5.5], [-4.793, 1.722, 5.5], [-1.492, 7.439, 5.5], [-8.094, -3.996, 5.5], [-2.391, 0.709, 5.5], [-8.994, 0.709, 5.5], [-5.692, 6.427, 5.5], [-6.601, 0.001, 6.13], [-3.3, 5.719, 6.13], [-9.902, -5.716, 6.13], [-0.932, 2.421, 6.718], [-7.534, 2.421, 6.718], [-4.233, 8.139, 6.718], [-8.232, -2.017, 6.717], [-4.931, 3.701, 6.717], [-1.63, 9.419, 6.717], [-0.738, 5.315, 6.718], [-7.341, 5.315, 6.718], [-4.04, -0.403, 6.718], [-3.301, 1.906, 7.518], [-9.903, 1.906, 7.518], [-6.602, -3.811, 7.518], [-5.765, 1.464, 8.037], [-2.464, 7.182, 8.037], [-9.066, -4.253, 8.037], [-1.686, -0.007, 8.036], [-8.288, -0.007, 8.036], [-4.987, 5.711, 8.036], [-2.452, 4.262, 8.037], [-9.054, 4.262, 8.037], [-5.753, -1.455, 8.037], [-9.903, -1.906, 8.747], [-6.602, 3.812, 8.747], [-3.301, -1.906, 8.747], [-4.146, 0.447, 9.412], [-0.845, 6.164, 9.412], [-7.447, 6.164, 9.412], [-1.615, 1.904, 9.413], [-8.218, 1.904, 9.413], [-4.916, 7.621, 9.413], [-4.142, 3.367, 9.413], [-0.841, 9.084, 9.413], [-7.443, -2.351, 9.413], [-6.602, 0.0, 10.086], [-3.301, 5.718, 10.086], [0.0, 0.0, 10.086], [-9.081, -0.462, 10.753], [-5.778, 5.254, 10.766], [-2.474, -0.477, 10.765], [-1.66, 3.805, 10.767], [-8.253, 3.812, 10.766], [-4.961, -1.916, 10.756], [-9.077, -3.335, 10.762], [-5.763, 2.38, 10.753], [-2.465, 8.098, 10.766], [-3.29, 1.9, 11.44], [-0.002, 7.636, 11.44], [-6.614, 7.618, 11.441], [-4.129, 4.26, 12.105], [-0.828, 9.966, 12.125], [-7.465, -1.454, 12.079], [-4.91, -0.022, 12.076], [-1.627, 5.731, 12.104], [-8.216, 5.734, 12.121], [-0.856, 1.453, 12.123], [-7.429, 1.478, 12.078], [-4.151, 7.166, 12.105], [-0.023, 3.801, 12.802], [-6.601, 3.84, 12.805], [-3.28, 9.514, 12.807], [-2.428, 3.277, 13.528], [-8.973, 3.287, 13.494], [-5.724, -2.384, 13.401], [-4.974, 1.954, 13.394], [-1.619, 7.693, 13.535], [-8.264, -3.694, 13.492], [-2.564, 0.409, 13.49], [-9.106, 0.434, 13.392], [-5.855, 6.189, 13.531], [-6.6, 0.003, 13.942], [-3.306, 5.723, 13.981], [0.003, 11.436, 13.93], [-0.724, 2.268, 14.815], [-7.137, 2.373, 14.865], [-4.059, 8.085, 14.754], [-8.386, -1.647, 14.861], [-4.965, 3.878, 14.742], [-1.599, 9.668, 14.814], [-0.886, 5.195, 14.736], [-7.577, 5.214, 14.82], [-4.283, -0.715, 14.864], [-3.494, 1.806, 15.337], [0.2, 7.494, 15.354], [-6.6, -3.586, 15.352], [-17.304, 4.25, 17.31], [-9.888, 8.629, 17.241], [-17.496, 1.264, 17.412], [-12.214, 7.044, 17.413], [-9.916, 5.707, 16.388], [-17.266, 9.902, 17.215], [-14.909, 5.738, 17.304], [-12.508, 4.241, 17.211], [-9.954, 14.494, 17.412], [-17.397, 7.081, 17.29], [-14.87, 2.842, 17.272], [-12.133, 12.835, 16.309], [-9.928, 11.38, 17.259], [-14.965, 11.643, 16.305], [-12.512, 9.785, 16.306], [-14.875, 8.549, 17.245], [-18.207, 5.682, 19.758], [-10.833, 10.025, 19.692], [-18.189, 2.816, 19.781], [-13.217, 8.62, 19.692], [-10.725, 7.128, 19.734], [-18.183, -0.075, 19.727], [-15.695, 7.132, 19.755], [-13.227, 5.676, 19.772], [-10.789, 4.27, 19.738], [-18.179, 8.546, 19.774], [-15.695, 4.229, 19.767], [-13.237, 2.731, 19.689], [-10.829, 12.804, 19.681], [-15.641, 1.336, 19.699], [-13.228, 11.405, 18.671], [-15.623, 10.005, 19.686], [-9.108, 12.809, 22.208], [-11.584, 11.38, 22.208], [-9.108, 9.95, 22.208], [-14.06, 9.95, 22.208], [-11.584, 8.521, 22.208], [-9.108, 7.091, 22.208], [-16.536, 8.521, 22.208], [-14.06, 7.091, 22.208], [-11.584, 5.662, 22.208], [-9.108, 4.233, 22.208], [-16.536, 5.662, 22.208], [-14.06, 4.233, 22.208], [-11.584, 2.803, 22.208], [-16.536, 2.803, 22.208], [-14.06, 1.374, 22.208], [-16.536, -0.056, 22.208], [-17.361, 4.233, 24.575], [-9.934, 8.521, 24.575], [-17.361, 1.374, 24.575], [-12.41, 7.091, 24.575], [-9.934, 5.662, 24.575], [-17.361, 9.95, 24.575], [-14.885, 5.662, 24.575], [-12.41, 4.233, 24.575], [-9.934, 14.238, 24.575], [-17.361, 7.091, 24.575], [-14.885, 2.803, 24.575], [-12.41, 12.809, 24.575], [-9.934, 11.38, 24.575], [-14.885, 11.38, 24.575], [-12.41, 9.95, 24.575], [-14.885, 8.521, 24.575]]}, "structure_relaxed_by_DFT": {"cell_angstrom": [[0.0, 11.435, 0.0], [-9.903, -5.718, 0.0], [0.0, 0.0, 30.075]], "elements": ["V", "V", "V", "V", "V", "V", "V", "V", "V", "Si", "Si", "Si", "V", "V", "V", "V", "V", "V", "V", "V", "V", "Si", "Si", "Si", "V", "V", "V", "V", "V", "V", "V", "V", "V", "Si", "Si", "Si", "V", "V", "V", "V", "V", "V", "V", "V", "V", "Si", "Si", "Si", "V", "V", "V", "V", "V", "V", "V", "V", "V", "Si", "Si", "Si", "V", "V", "V", "V", "V", "V", "V", "V", "V", "Si", "Si", "Si", "V", "V", "V", "V", "V", "V", "V", "V", "V", "Si", "Si", "Si", "V", "V", "V", "V", "V", "V", "V", "V", "V", "Si", "Si", "Si", "Au", "Au", "Au", "Au", "Au", "Au", "Au", "Au", "Au", "Au", "Au", "Au", "Au", "Au", "Au", "Au", "Au", "Au", "Au", "Au", "Au", "Au", "Au", "Au", "Au", "Au", "Au", "Au", "Au", "Au", "Au", "Au", "Au", "Au", "Au", "Au", "Au", "Au", "Au", "Au", "Au", "Au", "Au", "Au", "Au", "Au", "Au", "Au", "Au", "Au", "Au", "Au", "Au", "Au", "Au", "Au", "Au", "Au", "Au", "Au", "Au", "Au", "Au", "Au"], "positions_angstrom": [[-2.715, 3.292, 5.5], [-9.317, 3.292, 5.5], [-6.016, -2.425, 5.5], [-4.793, 1.722, 5.5], [-1.492, 7.439, 5.5], [-8.094, -3.996, 5.5], [-2.391, 0.709, 5.5], [-8.994, 0.709, 5.5], [-5.692, 6.427, 5.5], [-6.601, 0.001, 6.13], [-3.3, 5.719, 6.13], [-9.902, -5.716, 6.13], [-0.932, 2.421, 6.718], [-7.534, 2.421, 6.718], [-4.233, 8.139, 6.718], [-8.232, -2.017, 6.717], [-4.931, 3.701, 6.717], [-1.63, 9.419, 6.717], [-0.738, 5.315, 6.718], [-7.341, 5.315, 6.718], [-4.04, -0.403, 6.718], [-3.301, 1.906, 7.518], [-9.903, 1.906, 7.518], [-6.602, -3.811, 7.518], [-5.765, 1.464, 8.037], [-2.464, 7.182, 8.037], [-9.066, -4.253, 8.037], [-1.686, -0.007, 8.036], [-8.288, -0.007, 8.036], [-4.987, 5.711, 8.036], [-2.452, 4.262, 8.037], [-9.054, 4.262, 8.037], [-5.753, -1.455, 8.037], [-9.903, -1.906, 8.747], [-6.602, 3.812, 8.747], [-3.301, -1.906, 8.747], [-4.146, 0.447, 9.412], [-0.845, 6.164, 9.412], [-7.447, 6.164, 9.412], [-1.615, 1.904, 9.413], [-8.218, 1.904, 9.413], [-4.916, 7.621, 9.413], [-4.142, 3.367, 9.413], [-0.841, 9.084, 9.413], [-7.443, -2.351, 9.413], [-6.602, 0.0, 10.086], [-3.301, 5.718, 10.086], [0.0, 0.0, 10.086], [-9.064, -0.45, 10.756], [-5.764, 5.27, 10.76], [-2.456, -0.458, 10.77], [-1.683, 3.809, 10.758], [-8.28, 3.819, 10.768], [-4.981, -1.907, 10.757], [-9.071, -3.363, 10.767], [-5.761, 2.357, 10.756], [-2.458, 8.074, 10.76], [-3.294, 1.9, 11.42], [0.002, 7.631, 11.42], [-6.611, 7.622, 11.421], [-4.144, 4.25, 12.091], [-0.841, 9.96, 12.102], [-7.464, -1.462, 12.066], [-4.903, -0.017, 12.068], [-1.611, 5.723, 12.09], [-8.206, 5.725, 12.101], [-0.855, 1.464, 12.101], [-7.437, 1.479, 12.067], [-4.152, 7.181, 12.092], [-0.011, 3.798, 12.736], [-6.61, 3.828, 12.742], [-3.283, 9.524, 12.744], [-2.425, 3.31, 13.487], [-8.978, 3.302, 13.489], [-5.716, -2.365, 13.393], [-4.997, 1.948, 13.387], [-1.65, 7.677, 13.494], [-8.279, -3.709, 13.482], [-2.548, 0.401, 13.484], [-9.092, 0.412, 13.384], [-5.829, 6.164, 13.49], [-6.602, -0.0, 13.925], [-3.306, 5.72, 13.933], [0.001, 11.432, 13.9], [-0.701, 2.322, 14.752], [-7.14, 2.353, 14.833], [-4.024, 8.078, 14.721], [-8.373, -1.638, 14.83], [-4.981, 3.909, 14.709], [-1.654, 9.655, 14.76], [-0.91, 5.16, 14.703], [-7.539, 5.169, 14.761], [-4.296, -0.71, 14.835], [-3.468, 1.842, 15.278], [0.159, 7.481, 15.297], [-6.58, -3.626, 15.29], [-17.321, 4.252, 17.272], [-9.968, 8.662, 17.206], [-17.557, 1.312, 17.313], [-12.24, 6.948, 17.318], [-9.923, 5.722, 16.332], [-17.178, 9.94, 17.181], [-14.914, 5.712, 17.269], [-12.51, 4.14, 17.183], [-9.87, 14.532, 17.303], [-17.388, 7.079, 17.25], [-14.915, 2.867, 17.217], [-12.108, 12.812, 16.304], [-9.884, 11.384, 17.198], [-14.96, 11.674, 16.3], [-12.542, 9.771, 16.312], [-14.883, 8.483, 17.182], [-18.212, 5.683, 19.672], [-10.855, 10.042, 19.617], [-18.189, 2.817, 19.67], [-13.206, 8.612, 19.564], [-10.712, 7.13, 19.612], [-18.181, -0.094, 19.604], [-15.691, 7.137, 19.668], [-13.233, 5.668, 19.668], [-10.801, 4.275, 19.612], [-18.174, 8.544, 19.661], [-15.697, 4.222, 19.682], [-13.24, 2.697, 19.613], [-10.823, 12.814, 19.552], [-15.651, 1.33, 19.574], [-13.224, 11.406, 18.53], [-15.588, 10.016, 19.608], [-9.105, 12.822, 22.029], [-11.58, 11.393, 22.029], [-9.105, 9.963, 22.029], [-14.056, 9.963, 22.029], [-11.58, 8.534, 22.029], [-9.105, 7.104, 22.029], [-16.532, 8.534, 22.029], [-14.056, 7.104, 22.029], [-11.58, 5.675, 22.029], [-9.105, 4.246, 22.029], [-16.532, 5.675, 22.029], [-14.056, 4.246, 22.029], [-11.58, 2.816, 22.029], [-16.532, 2.816, 22.029], [-14.056, 1.387, 22.029], [-16.532, -0.043, 22.029], [-17.357, 4.246, 24.396], [-9.93, 8.534, 24.396], [-17.357, 1.387, 24.396], [-12.406, 7.104, 24.396], [-9.93, 5.675, 24.396], [-17.357, 9.963, 24.396], [-14.882, 5.675, 24.396], [-12.406, 4.246, 24.396], [-9.93, 14.251, 24.396], [-17.357, 7.104, 24.396], [-14.882, 2.816, 24.396], [-12.406, 12.822, 24.396], [-9.93, 11.393, 24.396], [-14.882, 11.393, 24.396], [-12.406, 9.963, 24.396], [-14.882, 8.534, 24.396]]}, "work_of_adhesion_is_capped": "The calculated work to part is larger than the metal's own work of cohesion, so the work of adhesion is the latter. The work to part is the interface's, and a margin of under about 0.1 J/m² doesn't settle which would break first.", "run_times": ["search of a film's placings with PET-MAD (160 atoms): 177 s on 16 vCPUs (AMD EPYC).", "r²SCAN+rVV10 relaxation of a slab, 5 runs (64 to 160 atoms): 70 to 2,642 s each on 16 vCPUs (AMD EPYC, Intel Xeon)."]}